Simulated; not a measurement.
{"formula": "Rb2In2As2O", "space_group": "C2/m", "property": "lattice thermal conductivity", "of": {"temperature_K": 600}, "method": {"name": "the phonons' Boltzmann equation with three-phonon, four-phonon and isotope scattering, and wave-like tunnelling between branches, on forces from r²SCAN+rVV10", "program": "The DFT code, phono3py 4.13 and FourPhonon 1.3, with our own scripts for the force constants", "known_error": "In our tests near 300 K, some in PBEsol, crystals that were too anharmonic for this method or had imaginary modes came out at 0.3 to 4 times the measured value."}, "notes": ["The crystal is taken as perfectly ordered, and any mixing of its elements on one kind of site, as in a solid solution, would usually lower the conductivity, and greatly if their masses differ widely.", "Wavevectors q are in the reciprocal axes of the conventional cell.", "The remaining notes are on the crystal's structure and ground state.", "The gap of an oxide of Zn, Cd, In or tetravalent Sn in r²SCAN+rVV10 is often half the real one."], "caution": "Some of these results are doubtful; see the notes after them.", "values": {"conductivity_W_per_m_K": null}, "structure": {"cell": {"a": 12.992, "b": 4.281, "c": 7.939, "beta": 121.1}, "sites": [["Rb", "4i", 0.4474, 0, 0.6915], ["In", "4i", 0.178, 0, 0.0694], ["As", "4i", 0.1924, 0, 0.7365], ["O", "2a", 0, 0, 0]], "relaxed_in": "r²SCAN+rVV10", "starting_structure": "a calculated one from the Alexandria database"}, "ground_state": {"method": "r²SCAN+rVV10", "program": "dft", "energy_above_hull_meV_per_atom": 0, "magnetic_order": "none"}, "notes_on_the_results": {"notes": ["The conductivity isn't settled, since in displacements as large as thermal motion's at 600 K the cubic forces are 31.2% of the harmonic ones, and we trust force constants of the lattice at rest only up to 30%. The fitted force constants give no imaginary phonon.", "Its phonons' widths are on average 13.3% of their frequencies, where we trust this perturbation theory only up to 8%. Without four-phonon scattering, whose calculated rates are unsure once they are so high, the mean width would be 6.7%. The solution itself came to 0.97 W/(m K), as a mean over directions. That and the figures below may be far off, and count as no values. In our tests, crystals that were too anharmonic mostly came out at 0.4 to 0.9 times their measured conductivities, but CuI at 4 times. The force constants were fitted to the forces in 206 randomly displaced supercells, with Born charges found by perturbation theory with r²SCAN.", "By direction, the solution came to 1.24 W/(m K) along a, 1.19 along b and 0.63 along c, and its principal values are 0.47, 1.19 and 1.25. The lowest lies 5° from the normal to a and b.", "The heat capacity is 1.51 MJ/(m³ K). In displacements as large as classical thermal motion's, the cubic forces are 31% of the harmonic ones. The strongest bonds set that figure, which says little of a loosely held atom. Over all the modes, most of which carry little heat, the phonons' widths are on average 13.3% of their frequencies, and would be 6.7% without four-phonon scattering. Four-phonon collisions make 21% of the scattering of those that carry the heat.", "Half of the heat is carried by phonons below 38 cm⁻¹, and nine tenths below 100, in a spectrum that reaches 658 and whose widest gap runs from 231 to 588. Half is carried by free paths of over 11 nm, in modes that hold 1.4% of the heat capacity. Half is carried by phonons that are faster than 1.8 km/s, and half by those that live longer than 5.9 ps. These medians follow whichever modes still carry the heat, so more scattering can raise them. Those figures are of the mean over directions. In the worst one, half of the heat is carried by modes that hold 0.41% of the heat capacity, and the carriers' velocities have a median component that way of 1.1 km/s, and their lifetimes a median of 7.0 ps. In the best, those are 0.73%, 1.5 km/s and 6.3 ps.", "By frequency, in steps of 20 cm⁻¹ from zero, the shares of the heat are 16, 38, 30, 4, 3, 3, 1, 0, 1 and 2%, with 3% above 200. By branch, counted from the lowest at each wavevector, the first 6 carry 27, 28, 31, 1, 0 and 1%, and the other 15 together 13%.", "These are the 8 modes with the largest shares of the heat on this mesh of 1,530 wavevectors, each with its number of equivalent wavevectors, its frequency, speed and lifetime, and their joint share: branch 3 at q = (0, 1/17, 0), ×2, 17 cm⁻¹, 3.7 km/s, 32 ps, 2.5%; branch 3 at q = (1/5, 0, −1/9), ×2, 22 cm⁻¹, 4.0 km/s, 18 ps, 2.0%; branch 3 at q = (1/5, 0, 0), ×2, 23 cm⁻¹, 4.0 km/s, 17 ps, 1.9%; branch 3 at q = (1/5, 1/17, −1/9), ×4, 26 cm⁻¹, 3.6 km/s, 12 ps, 1.7%; branch 1 at q = (0, 0, 1/9), ×2, 9 cm⁻¹, 1.6 km/s, 87 ps, 1.5%; branch 3 at q = (1/5, 1/17, 0), ×4, 28 cm⁻¹, 3.6 km/s, 9.4 ps, 1.4%; branch 1 at q = (0, 1/17, 1/9), ×4, 12 cm⁻¹, 1.6 km/s, 40 ps, 1.1%; branch 2 at q = (0, 1/17, 1/9), ×4, 13 cm⁻¹, 1.8 km/s, 31 ps, 1.1%. The modes nearest Γ also stand for the longer waves that the mesh misses, so their shares, and those of the lowest frequencies, depend on the mesh. The four-phonon rates are sampled at random, so the lifetime and share of a mode that is scattered mostly that way can be far off.", "It would be 56% higher without four-phonon scattering, the same with one isotope of each element, and 1% lower by relaxation times, which treat every collision as resisting the flow. The rise without four-phonon scattering is more than those collisions' share suggests, partly since it rests on modes with little other scattering, which are sampled coarsely. Tunnelling between modes gives 16% of it, or 0.15 W/(m K), which is left out of the shares of the heat above. Our own correction for the longest sound waves, which phono3py's mesh samples poorly, gives 8% of the conductivity. In grains of 100 nm, whose walls scatter every phonon, it is 0.84 W/(m K), or 87% as much. That includes 0.15 W/(m K) of tunnelling, which was calculated again with the walls' scattering added to the modes' widths. Of the heat in those grains, tunnelling aside, half is carried below 42 cm⁻¹ and nine tenths below 107, and the lowest three branches carry 83%. With tunnelling, the conductivity within such a grain is 1.07 W/(m K) along a, 1.04 along b and 0.53 along c. Tunnelling isn't calculated again for the mean values without four-phonon scattering and with one isotope of each element, but is held at 0.15 W/(m K).", "By the fitted force constants, the lowest optical mode at Γ is 64 cm⁻¹, moving the atoms mostly along b, with 97% of its kinetic energy on Rb; and the lowest mode of the waves that double the cell, at q = (0, 0, 1/2), is 28 cm⁻¹, moving the atoms mostly along a, with 47% of its kinetic energy on In, 28% on As and 23% on Rb. Under 40 cm⁻¹ the fit can be off by tens of cm⁻¹, and can hide a weak instability. A mode can be low because its atoms are heavy, so these shares needn't show which atom is held most loosely.", "At 600 K its phonons are strongly damped. Heat then also shifts their frequencies, which is left out, and can change the value by a third or more.", "A separate calculation of its harmonic spectrum, by frozen waves, found no imaginary mode at its own wavevectors."]}, "run_times": {"this_property": ["Drawing of randomly displaced supercells: 2 s on 4 vCPUs (AMD EPYC).", "r²SCAN+rVV10 single point, 146 runs: from 6 s (35 atoms, 6 k-points) to 33 s (21 atoms, 18 k-points) on 16 vCPUs, summing to 30 min.", "r²SCAN+rVV10 single point, 64 runs: from 16 s (21 atoms, 2×2×2 k-mesh) to 40 s (28 atoms, 2×2×2 k-mesh) on 4 vCPUs (Intel Xeon), summing to 28 min.", "r²SCAN DFPT permittivity and Born charges with their ground state (7 atoms, 135 k-points, 576-point k-mesh for the density and further k-points of its own for the field's response): 2.3 min on 16 vCPUs (AMD EPYC).", "phono3py and FourPhonon, phonon Boltzmann transport with three-phonon scattering and randomly sampled four-phonon processes, after a fit of force constants to given forces (7 atoms, 1,530 three-phonon q-points): 4.3 min on 16 vCPUs (Intel Xeon).", "Together these used 12 vCPU-hours."]}}